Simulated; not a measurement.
{"defect": "interstitial H", "place": "4.8 Å into the amorphous HfO₂ from interface 2, the first interface of SiO₂ with HfO₂", "stack": "HfO₂/SiO₂ on Si(001)", "series": ["interstitial H in a stack of HfO₂/SiO₂ on Si(001), by its depth at interface 3, the second interface of SiO₂ with HfO₂"], "model": "The clean cell has 289 atoms and is 10.9 × 10.9 Å in the plane. It repeats 16 Å of Si, 6 Å of amorphous SiO₂, 10 Å of amorphous HfO₂ and 6 Å of amorphous SiO₂, with no vacuum. The cell is a periodic stack of 16 Å of Si(001), at its own r²SCAN lattice in the plane, and 10 Å of amorphous HfO₂, of about 9.5 g/cm³, with 6 Å of amorphous SiO₂ between them on each side. The channel's two faces have 24 Si–O and 4 Si–H bonds, and 2 Si–Si between their own atoms. The film has just enough oxygen to close every shell. The learned potentials NEP89 and PET-MAD melted the film and cooled it over about 160 ps, with restraints that kept the faces' chosen bonds, the layers and a small dipole, and kept it from crystallising. It was chosen from several such quenches for a clean gap and a weak field in the channel, in r²SCAN. r²SCAN made and undid 24 defects in it, to let it settle, and relaxed its atoms and its period. A real interface has many local structures, and this is only one model.", "method": "Plane-wave PAW DFT in our DFT code, with waves that fade out about a cutoff of 510 eV and end at 561, the one k-point (¼, ¼, ¼) and 0.01 eV of Gaussian smearing. The meta-GGA r²SCAN and the screened hybrid HSE06 each relaxed all the atoms, at a fixed lattice. The learned potential PET-MAD, which knows no charge, relaxed 70 starts near this site and proposed 30 forms. Rough neutral single points, and then the relaxed states' orbitals, suggested which charges could be stable with the Fermi level between about -1.6 and 2.3 eV on HSE06's scale below. No charge past ±4 was tried, nor past ±2 in a cell that differs from the clean one only by an O atom or an added H. r²SCAN relaxed the likeliest forms, and some that were built by rule, with the charge +1, 0 or −1. In each charge that it held, it also relaxed any new form among the lowest two that another learned potential found from those forms and 32 or more distortions. That search had two rounds, whose starts and forms are counted together, repeats included. The second had more and other distortions, and handed up to twice as many forms to r²SCAN. HSE06 relaxed the lowest of them and further starts, with the charge +1, 0 or −1. Each charge's lowest state was then solved again, in every functional, with a free spin and a search for lower electronic states. A charge counts only if it stays at the defect. Its periodic images are removed by this study's own solution of Komsa and Pasquarello's model, with a Gaussian charge and a fitted dipole between layers of calculated permittivity, lined up at the far atoms. As a check, HSE06 relaxed each state again in a cell of twice the area, without that search. A layer's band edges are calculated apart, in the same functional on a k-mesh, and lined up by the potential at its inner atoms. They are the bulk material's, and lack a thin layer's confinement, though a monolayer's are those of the lone sheet. A crystal's have r²SCAN's shift from spin–orbit coupling, which nothing else has, and a glass's lie in the tails of its bands. No energy has vibrations or temperature.", "known_errors": "Against 10 measured levels of dangling bonds at Si and SiC under SiO₂, HSE06 was 0.58 eV off on average (28% of the gap). That failed our check, as it did no better between like cases than predicting no change. On Si its +1/0 levels were on average 0.31 eV too low (28%), and its 0/−1 levels 0.13 eV too high (12%). On SiC those of a C adatom over a second-layer C, which may not be the measured centre, were 2.01 eV too high (62%). Against 46 measured levels of main-group defects in bulk crystals, placed in the middle of such stacks' channels, HSE06 gave a value for 43, and was 0.13 eV off on average (7% of the gap). That missed our marks, but beat predicting no change between like cases. Against 24 measured levels of transition metals placed likewise, HSE06 was 0.18 eV off on average (13% of the gap). That passed our check. Against 9 measured levels in insulators, which are less surely assigned, HSE06 gave a value for 7, and was 0.54 eV off on average (8% of the insulator's calculated gap), mostly too low. That missed our marks, but beat predicting no change between like cases. Against 36 measured valence offsets at insulators, HSE06 was 0.73 eV off on average (36% of their size), mostly too low. That missed our marks, but beat predicting no change between like cases. HSE06's isotropic hyperfine couplings were a median of 22% from 9 measured ones. That missed our marks, but beat predicting no change between like cases. This stack's HSE06 barrier for holes from Si into amorphous SiO₂, as a mean over its interfaces, is 0.61 eV (14%) under the median of 4 laboratories' measurements. This stack's HSE06 barrier for holes from amorphous HfO₂ into amorphous SiO₂, as a mean over its interfaces, is 0.54 eV (53%) under the median of 2 laboratories' measurements. This stack's HSE06 barrier for electrons from the valence edge of Si into amorphous SiO₂, as a mean over its interfaces, is 0.63 eV (15%) under the median of 2 laboratories' measurements. A 4×4 k-mesh moved r²SCAN's formation energies of seven defects by up to 0.03 eV (about 1%) in a stack on Si that is 12 Å wide, and a Si vacancy's by 0.18 eV (about 5%) in one of 11 Å. The search for forms had one round unless the method says two, and it can miss a lower one, above all in a glass. After one round, a harder search put some charge over 0.1 eV lower in r²SCAN in 18 of 70 random defects, by 0.55 eV on average (19% of those formation energies) and up to 1.3. After two, a third round did so in 8 of 50 others, by 0.47 eV on average (23% of those formation energies) and up to 1.0. A state with fewer than two unpaired electrons had our DFT code's light search for lower electronic states, and its standard one lowered none of 180 such states. In 139 defects, VASP's r²SCAN levels on the same structures differed by 0.02 eV on average (0.8% of the first layer's HSE06 gap).", "notes": ["In HSE06's charge 0 the H is no atom or hydride, but still a proton on an anion, and each electron beyond charge +1 lies on the stack's own atoms beside it.", "The defect may have further levels in its own layer's wider gap, since a charge whose orbital lies in the bands of Si can't be kept on it here.", "At a level outside the gap of Si, one of the two charges would in time give its carrier to those bands. It stays at the defect here, since this thin cell's gap is wider or its own atoms hold it."], "conventions": "Edges, levels and orbitals count from each functional's own valence edge of Si, where that layer comes nearest to the defect. A formation energy has the Fermi level there, and exchanges atoms with H₂ molecules. Atoms keep their numbers in the clean stack. The near atoms' places count from the defect's centre, with z across the layers. Each is at its periodic image nearest that, so a bond may cross the cell's edge. An IAO charge is an atom's charge in our DFT code's intrinsic atomic orbitals. A distortion includes any shift of whole layers against each other, which so small a cell can exaggerate.", "band_edges_eV": {"HSE06": {"Si": {"valence": 0.0, "conduction": 1.13}, "amorphous SiO₂": {"valence": -3.54, "conduction": 3.93}, "amorphous HfO₂": {"valence": -3.23, "conduction": 2.33}}, "HISS": {"Si": {"valence": 0.0, "conduction": 1.41}, "amorphous SiO₂": {"valence": -4.06, "conduction": 4.48}, "amorphous HfO₂": {"valence": -3.65, "conduction": 2.71}}, "TASK": {"Si": {"valence": 0.0, "conduction": 1.0}, "amorphous SiO₂": {"valence": -3.3, "conduction": 5.19}, "amorphous HfO₂": {"valence": -2.97, "conduction": 2.35}}, "r²SCAN": {"Si": {"valence": 0.0, "conduction": 0.76}, "amorphous SiO₂": {"valence": -2.93, "conduction": 3.43}, "amorphous HfO₂": {"valence": -2.71, "conduction": 1.74}}, "G₀W₀ from HSE06, in the bulk crystal, on HSE06's scale, with no like correction to the defect's levels": {"known_error": "G₀W₀'s edges aren't shown to be better than the hybrids'. It has no vertex terms or vibrations, its gap of Si is 1.41 eV, or 26% over the 1.12 measured at room temperature, and a start from r²SCAN made seven crystals' gaps 6 to 15% narrower.", "Si": {"valence": -0.55, "conduction": 0.86}}}, "lowest held charges as the Fermi level rises through the gap of Si": {"HSE06": ["+1", "−1"], "HISS": ["+1", "−1"], "TASK": ["−1"], "r²SCAN": ["−1"]}, "charge_transition_levels": [{"charges": "+1/0", "eV": {"HSE06": 1.49, "HISS": 1.71, "TASK": 1.28, "r²SCAN": 1.21}, "against Si": {"over the conduction edge": ["HSE06", "HISS", "TASK", "r²SCAN"]}, "in_HSE06": {"both_charges_can_be_the_lowest": false, "from the edges of Si, eV": {"over_valence": 1.49, "under_conduction": -0.37}, "from the edges of amorphous SiO₂, eV": {"over_valence": 5.04, "under_conduction": 2.43}, "from the edges of amorphous HfO₂, eV": {"over_valence": 4.72, "under_conduction": 0.83}, "eV in a cell of twice the area": 1.45}}, {"charges": "+1/−1", "eV": {"HSE06": 0.2, "HISS": 0.35, "TASK": -0.21, "r²SCAN": -0.09}, "against Si": {"in the gap": ["HSE06", "HISS"], "under the valence edge": ["TASK", "r²SCAN"]}, "in_HSE06": {"both_charges_can_be_the_lowest": true, "note": "The two charges differ in their bonds, so the distortion and any relaxation energy include that rebonding, which may have a barrier.", "from the edges of Si, eV": {"over_valence": 0.2, "under_conduction": 0.93}, "from the edges of amorphous SiO₂, eV": {"over_valence": 3.74, "under_conduction": 3.73}, "from the edges of amorphous HfO₂, eV": {"over_valence": 3.42, "under_conduction": 2.13}, "eV in a cell of twice the area": 0.21}}, {"charges": "0/−1", "eV": {"HSE06": -1.1, "HISS": -1.01, "TASK": -1.7, "r²SCAN": -1.4}, "against Si": {"under the valence edge": ["HSE06", "HISS", "TASK", "r²SCAN"]}, "in_HSE06": {"both_charges_can_be_the_lowest": false, "mass_weighted_distortion_angstrom_root_u": 6.9, "note": "The two charges differ in their bonds, so the distortion and any relaxation energy include that rebonding, which may have a barrier.", "from the edges of Si, eV": {"over_valence": -1.1, "under_conduction": 2.23}, "from the edges of amorphous SiO₂, eV": {"over_valence": 2.44, "under_conduction": 5.03}, "from the edges of amorphous HfO₂, eV": {"over_valence": 2.13, "under_conduction": 3.43}, "eV in a cell of twice the area": -1.04}}], "U = E(q+1) + E(q−1) − 2E(q), in eV, by q": {"0": {"HSE06": -2.59, "HISS": -2.72, "TASK": -2.98, "r²SCAN": -2.61}}, "charge_states": [{"charge": "+1", "formation_energy_eV": {"HSE06": 0.29, "HISS": 0.13, "r²SCAN": 0.6}, "in_HSE06": {"net_spin_moment_mu_B": 0, "atoms": [{"atom": "H290", "bonds_angstrom": {"O142": 0.979}, "iao_charge": 0.38}], "new_bonds_angstrom": {"O142–H290": 0.98}, "largest_move_of_a_host_atom_angstrom": {"within 5 Å": 0.27, "beyond": 0.1}, "included_correction_for_periodic_images_eV": -0.15, "near_atoms_angstrom": {"H290": [-0.06, 0.0, 0.03], "O142": [0.44, -0.74, -0.38], "O193": [0.39, 1.63, 0.76], "O288": [-0.84, -0.78, 2.03], "Hf123": [2.35, 0.44, 0.02], "Hf255": [-1.14, -1.33, -1.9], "O238": [-2.32, -1.15, -0.31], "Hf168": [0.42, -2.34, 1.17], "O277": [-0.24, 0.37, -2.75], "O247": [1.97, -1.0, 1.7], "Hf204": [-0.3, 1.17, 2.64], "O128": [-2.38, 1.56, -0.8], "O265": [2.6, 0.21, -1.99], "O196": [-0.49, -3.16, -0.83], "O125": [0.15, 2.94, -1.91], "Hf174": [0.74, 3.46, -0.05], "Hf136": [-2.7, -1.7, 1.7]}}, "change of HSE06's formation energy in a cell of twice the area, eV": 0.03, "higher_forms_without_the_electronic_search": {"HSE06": [{"eV_higher": 0.07, "net_spin_moment_mu_B": 0, "new_bonds_angstrom": {"O193–H290": 0.99}, "broken_bonds_angstrom": {"Hf123–O193": 3.05}}], "r²SCAN": [{"eV_higher": 0.07, "net_spin_moment_mu_B": 0, "new_bonds_angstrom": {"O193–H290": 0.99}, "broken_bonds_angstrom": {"Hf123–O193": 3.01}}, {"eV_higher": 0.19, "net_spin_moment_mu_B": 0, "new_bonds_angstrom": {"O288–H290": 0.98}}, {"eV_higher": 0.22, "net_spin_moment_mu_B": 0, "new_bonds_angstrom": {"O128–H290": 1.03}, "broken_bonds_angstrom": {"Hf123–O193": 3.11}}]}}, {"charge": "0", "formation_energy_eV": {"HSE06": 1.78, "HISS": 1.84, "r²SCAN": 1.81}, "in_HSE06": {"net_spin_moment_mu_B": 1, "atoms": [{"atom": "H290", "bonds_angstrom": {"O142": 0.98}, "iao_charge": 0.38}, {"atom": "Hf174", "bonds_angstrom": {"O125": 2.016, "O172": 2.068, "O193": 2.111, "O270": 2.151, "O263": 2.351, "O279": 2.553}, "iao_charge": 1.36, "iao_charge_in_the_clean_stack": 1.59}], "new_bonds_angstrom": {"O142–H290": 0.98}, "largest_move_of_a_host_atom_angstrom": {"within 5 Å": 0.24, "beyond": 0.29}, "hirshfeld_spins": {"Hf174": 0.41, "Hf283": 0.21}, "hyperfine_couplings_MHz": [{"atom": "Hf174", "isotope": "Hf-177", "isotropic": 260.7, "principal_values": [248.0, 261.2, 272.8]}, {"atom": "Hf283", "isotope": "Hf-177", "isotropic": 81.3, "principal_values": [70.3, 75.0, 98.7]}, {"atom": "O193", "isotope": "O-17", "isotropic": -20.0, "principal_values": [-30.8, -14.8, -14.5]}, {"atom": "O128", "isotope": "O-17", "isotropic": -19.0, "principal_values": [-25.2, -16.0, -15.7]}], "localised_orbitals": [{"eV": 0.55, "spin": "up", "filling": 1.0, "share_on_the_near_atoms": 0.54, "largest_shares": {"Hf174": 0.34, "Hf283": 0.15, "O193": 0.08, "O279": 0.07}}], "included_correction_for_periodic_images_eV": 0.0, "near_atoms_angstrom": {"H290": [0.0, 0.0, 0.0], "O142": [0.44, -0.76, -0.43], "O193": [0.6, 1.48, 0.78], "O288": [-0.85, -0.73, 2.0], "Hf123": [2.37, 0.5, 0.02], "Hf255": [-1.17, -1.32, -1.92], "Hf168": [0.44, -2.3, 1.16], "O238": [-2.35, -1.18, -0.33], "O277": [-0.25, 0.39, -2.77], "O247": [1.99, -1.03, 1.7], "Hf204": [-0.29, 1.2, 2.59], "O128": [-2.42, 1.48, -0.79], "O265": [2.62, 0.21, -2.0], "O196": [-0.51, -3.16, -0.84], "Hf174": [0.61, 3.43, -0.04], "O125": [0.24, 2.92, -1.95], "Hf136": [-2.68, -1.72, 1.7], "O270": [2.58, 2.59, -0.22], "O279": [-1.42, 4.84, 0.6], "O172": [1.18, 4.87, 1.34], "O263": [0.44, 5.38, -1.34]}}, "change of HSE06's formation energy in a cell of twice the area, eV": -0.02, "higher_forms_without_the_electronic_search": {"r²SCAN": [{"eV_higher": 0.13, "net_spin_moment_mu_B": 1, "new_bonds_angstrom": {"O193–H290": 0.97}}, {"eV_higher": 0.27, "net_spin_moment_mu_B": 1, "new_bonds_angstrom": {"O128–H290": 0.99}}]}}, {"charge": "−1", "formation_energy_eV": {"HSE06": 0.68, "HISS": 0.83, "r²SCAN": 0.41}, "in_HSE06": {"net_spin_moment_mu_B": 0, "atoms": [{"atom": "H290", "bonds_angstrom": {"Hf283": 2.028, "Hf174": 2.037, "Hf204": 2.422}, "bond_angles_degrees": [101.5, 125.4, 132.7], "iao_charge": -0.32}, {"atom": "O173", "bonds_angstrom": {"Si135": 1.61, "Hf140": 1.969}, "bond_angles_degrees": [150.5], "iao_charge": -0.85, "iao_charge_in_the_clean_stack": -0.85}, {"atom": "Hf208", "bonds_angstrom": {"O128": 2.039, "O286": 2.128, "O256": 2.156, "O125": 2.16, "O277": 2.171, "O273": 2.212, "O200": 2.265}, "iao_charge": 1.55, "iao_charge_in_the_clean_stack": 1.54}, {"atom": "Hf174", "bonds_angstrom": {"O125": 2.007, "O270": 2.024, "O172": 2.037, "H290": 2.037, "O193": 2.048, "O263": 2.45}, "iao_charge": 1.53, "iao_charge_in_the_clean_stack": 1.59}, {"atom": "O279", "bonds_angstrom": {"Hf274": 1.992, "Hf148": 2.101, "Hf283": 2.263}, "bond_angles_degrees": [100.4, 125.8, 133.7], "iao_charge": -0.76, "iao_charge_in_the_clean_stack": -0.81}, {"atom": "Hf239", "bonds_angstrom": {"O241": 1.968, "O231": 1.983, "O215": 2.066, "O256": 2.092, "O132": 2.184}, "iao_charge": 1.63, "iao_charge_in_the_clean_stack": 1.62}, {"atom": "O273", "bonds_angstrom": {"Hf283": 2.052, "Hf274": 2.132, "Hf208": 2.212}, "bond_angles_degrees": [101.9, 102.9, 145.0], "iao_charge": -0.79, "iao_charge_in_the_clean_stack": -0.81}], "new_bonds_angstrom": {"Hf174–H290": 2.04, "Hf204–H290": 2.42, "Hf283–H290": 2.03}, "broken_bonds_angstrom": {"O173–Hf208": 2.9, "Hf174–O279": 3.02, "Hf239–O273": 2.84}, "largest_move_of_a_host_atom_angstrom": {"within 5 Å": 0.48, "beyond": 0.35}, "localised_orbitals": [{"eV": -2.84, "spin": "both", "filling": 1.0, "share_on_the_near_atoms": 0.74, "largest_shares": {"H290": 0.31, "O193": 0.12, "O279": 0.09, "O137": 0.08}}], "included_correction_for_periodic_images_eV": -0.15, "near_atoms_angstrom": {"O142": [0.66, -0.94, -0.5], "O193": [0.84, 1.49, 0.88], "O288": [-0.86, -0.66, 2.0], "Hf123": [2.34, 0.36, -0.02], "Hf255": [-1.04, -1.29, -1.83], "Hf168": [0.47, -2.22, 1.1], "O238": [-2.33, -1.2, -0.31], "O277": [-0.18, 0.4, -2.77], "Hf204": [-0.33, 1.28, 2.52], "O247": [2.04, -1.09, 1.75], "O128": [-2.41, 1.48, -0.79], "H290": [-1.0, 2.7, 0.68], "O196": [-0.5, -3.2, -0.86], "O265": [2.71, 0.21, -2.05], "Hf174": [0.8, 3.32, -0.03], "O125": [0.26, 2.9, -1.92], "Hf136": [-2.63, -1.73, 1.72], "Hf208": [-1.6, 2.03, -2.58], "O270": [2.65, 2.56, -0.34], "O200": [-2.65, 0.04, -2.88], "Hf283": [-2.91, 3.22, 0.23], "O273": [-2.18, 3.91, -1.56], "O172": [1.15, 4.82, 1.31], "O286": [-0.64, 2.99, -4.22], "O279": [-1.6, 5.01, 0.68], "Hf274": [-1.58, -4.99, -1.1], "Si135": [-3.01, 0.01, -4.53], "O263": [0.45, 5.37, -1.34], "O256": [-3.38, 2.8, -3.53], "O173": [-1.94, 0.96, -5.25], "Hf140": [-0.08, 1.56, -5.52], "Hf148": [-0.51, -5.27, 2.37], "O215": [-1.24, -5.36, -3.3], "Hf239": [-2.95, 4.74, -4.17], "O132": [-3.24, -4.06, -4.72], "O231": [-4.43, -5.39, -3.09], "O241": [-3.11, 4.28, -6.07]}}, "change of HSE06's formation energy in a cell of twice the area, eV": 0.05, "higher_forms_without_the_electronic_search": {"HSE06": [{"eV_higher": 0.1, "net_spin_moment_mu_B": 0, "new_bonds_angstrom": {"O124–Hf150": 2.66, "Hf136–H290": 1.98, "O165–Hf274": 2.21, "Hf204–H290": 2.07}, "broken_bonds_angstrom": {"Hf136–O165": 3.26}}], "r²SCAN": [{"eV_higher": 0.08, "net_spin_moment_mu_B": 0, "new_bonds_angstrom": {"Hf123–H290": 1.97, "Hf174–H290": 2.35, "O193–Hf283": 2.21, "Hf204–H290": 2.04}, "broken_bonds_angstrom": {"Hf123–O193": 3.96, "O173–Hf208": 2.86, "Hf174–O279": 2.98}}, {"eV_higher": 0.81, "net_spin_moment_mu_B": 0, "new_bonds_angstrom": {"Hf140–O277": 2.16, "Hf208–H290": 1.91, "Hf255–H290": 1.9}, "broken_bonds_angstrom": {"O173–Hf208": 3.1}}, {"eV_higher": 1.56, "net_spin_moment_mu_B": 0, "new_bonds_angstrom": {"Hf123–H290": 1.85, "Hf174–H290": 2.01}}, {"eV_higher": 2.59, "net_spin_moment_mu_B": 0, "new_bonds_angstrom": {"O142–H290": 0.99}, "broken_bonds_angstrom": {"O173–Hf208": 2.96}}, {"eV_higher": 2.67, "net_spin_moment_mu_B": 0, "new_bonds_angstrom": {"O128–H290": 0.99}}]}}], "agreement_of_the_functionals": {"formation_energies_of_one_sign": "3 of 3"}, "run_times": ["r²SCAN relaxation in our DFT code, 26 runs (289 to 290 atoms): 156 to 3,439 s each on 16 vCPUs (AMD EPYC, Intel Xeon, Intel Xeon 6975P-C).", "search of the defect's forms with the learned potential PET-MAD, 2 runs (290 atoms): 398 to 436 s each on 16 vCPUs (AMD EPYC, Intel Xeon).", "r²SCAN single point with a search for lower states in our DFT code, 4 runs (289 to 290 atoms): 184 to 585 s each on 32 vCPUs (AMD EPYC, Intel Xeon).", "r²SCAN rough single points on the proposed forms in our DFT code, 8 runs (290 atoms): 180 to 467 s each on 16 vCPUs (AMD EPYC, Intel Xeon).", "r²SCAN relaxation in our DFT code, 2 runs (289 to 290 atoms): 20 to 41 s each on one H100.", "relaxations with a learned potential, and not DFT, 6 runs (290 atoms): 7 to 22 s each on one shared H100.", "HSE06 relaxation in our DFT code (289 atoms): 481 s on 32 vCPUs (AMD EPYC).", "HSE06 single point with a search for lower states in our DFT code, 5 runs (289 to 290 atoms): 73 to 298 s each on one H100.", "HSE06 relaxation in our DFT code, 8 runs (290 to 579 atoms): 25 to 202 s each on one H100.", "HISS single point with a search for lower states in our DFT code, 3 runs (290 atoms): 89 to 134 s each on one H100.", "HISS single point with a search for lower states in our DFT code (289 atoms): 100 s on one H200.", "TASK single point with a search for lower states in our DFT code, 3 runs (290 atoms): 20 to 25 s each on one H100.", "TASK single point with a search for lower states in our DFT code (289 atoms): 215 s on 32 vCPUs (AMD EPYC).", "HSE06 relaxation in our DFT code (578 atoms): 81 s on one H200."]}